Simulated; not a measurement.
{"layers_of": "H", "formula": "H", "series": "Only the coverage changes.", "face": "MnP-type RhSi(011)", "about": "Part of a network of reactions for the thermal atomic layer deposition of RhSi on itself. The slab was cut from the crystal at rev-vdW-DF2's lattice (a = 5.570, b = 3.107, c = 6.393 Å), and is 7.0 Å thick, with its lowest 50% of atoms held and Si outermost. In rev-vdW-DF2 it had the lowest surface energy of 38 endings of 9 low-index faces that aren't polar, each in its smallest cell, at chemical potentials midway between those of the film's equilibria with its two neighbouring solids. In rev-vdW-DF2's tests of this slab with Cl, CO and an adatom, a finer k-mesh than the energies' moved an energy of adsorption by up to 0.02 eV (1.2%), and more held layers by 0.05 eV (3.8%), where the percentages are of those energies' mean size. The film is taken to be this form of the crystal, though it may grow in another, or be amorphous.", "method": "Plane-wave PAW DFT in our DFT code. rev-vdW-DF2 made the structures and vibrations, from starts that learned potentials proposed, and r²SCAN+rVV10, optB88-vdW and RPBE are single points on those structures. optB88-vdW is close kin to rev-vdW-DF2, so their agreement shows little. RPBE has no dispersion, so it binds large fragments too weakly, to the slab and to each other. A star marks what is adsorbed. Energies are electronic, with no zero-point energy unless they say so. PET-MAD ran with D3 dispersion. The slab is Rh48Si48, with its lowest 48 atoms held, in a cell of 1.58 nm² by 22.5 Å, with a dipole correction. Its k-mesh is 2×2 shifted for structures and 2×2 shifted for energies, which are extrapolated from a Gaussian smearing of 0.2 eV. Each energy had a search for lower electronic states. rev-vdW-DF2's also tested for a magnet, and the other methods have spin only where it found one. Each layer is the lowest that was found with every copy whole and touching the slab, and with no atom of the slab over about 1.8 Å from its site. It has to repeat with the cell, so an order that doesn't fit is missed. Copies may not come within bonding distance, of about 1.25 single bonds, except by metal, Si or B atoms, or as bare P. Nothing here tests a layer against breaking up, or against a compound of the film.", "known_errors": ["Against 9 binding energies of H, O and small molecules on Ru, Rh and Ir, derived from measurements, the mean absolute error was 0.33 eV (29% of the mean size) in rev-vdW-DF2, 0.49 (43%) in r²SCAN+rVV10, 0.33 (29%) in optB88-vdW and 0.29 (25%) in RPBE. In rev-vdW-DF2, all of them were too strong. RPBE's error is mostly that of NH₃ and two alkanes, which it binds too weakly or not at all. In rev-vdW-DF2, 7 differences between them of over 0.2 eV (0.61 on average) were 25% off, and 100% had the right sign. So rev-vdW-DF2 missed our pass mark (0.2 eV and 25%, with differences under 50% off and 85% right in sign). Trends between faces are barely tested. No measured case had a halogen, a precursor or a large ligand, or was on Mo or a compound.", "Against the 7 densest layers seen in vacuum on Ru and Rh, the mean absolute error was 0.10 of a layer (17% of the mean size) in rev-vdW-DF2, 0.14 (23%) in r²SCAN+rVV10, 0.10 (17%) in optB88-vdW and 0.08 (14%) in RPBE. Ours end where one more molecule binds by under 30 kT, partly at assumed temperatures, and Cl's and Br's were 56% and 31% too dense in rev-vdW-DF2, though slow sticking may limit the measured ones. Against 2 measured falls of binding with coverage on Ru, the mean absolute error was 0.18 eV (41% of the mean size) in rev-vdW-DF2, 0.15 (34%) in r²SCAN+rVV10, 0.18 (40%) in optB88-vdW and 0.07 (16%) in RPBE. So rev-vdW-DF2 met our pass mark (20% in the layers, and 0.2 eV and 50% in the falls). No measured case was of a large ligand, or on Mo or a compound.", "For 42 random fragments and faces, a search twice as long from another seed differed by 0.010 eV a copy on average over 216 counts (4% of their mean change with coverage), and 0.24 at worst, where no atom of the slab had moved by over 0.8 Å. Where one had, it was 0.037 eV a copy on average over 69 counts (11% of their mean change with coverage), and 0.23 at worst.", "In 54 random cases with no spin in the narrower cells, VASP's r²SCAN+rVV10 gave the changes in a copy's mean energy with coverage within 0.011 eV of this program's on average (2.4% of their mean size), and 0.05 eV at worst."], "search": "At each count the learned potential PET-MAD began 64 to 112 relaxations, of ordered and random arrangements and of changes to the lowest. Another learned potential also ranked the lowest, with short anneals. DFT relaxed up to 4 of each count, and a lower one may exist.", "reaction": "½ H2(g) → H*", "how_to_read": "A further copy's energy is the mean for those added since the row before. Structures have z from the clean slab's highest atom. Only the last listed copy vibrates, with everything else still, and it needn't be a typical one.", "clean_face_in_rev-vdW-DF2": {"sides_Å": [[13.22, 0.0], [-5.57, 11.98]], "repeats_of_its_smallest_cell": 4, "work_function_eV": 4.84, "highest_atoms_Å": "Si 11.71 0.80 -1.38; Si 7.02 3.80 -1.38; Si -2.37 9.79 -1.38; Si 2.32 6.80 -1.38; Si 4.75 9.46 -1.38; Si 5.62 0.48 -1.38; Si 9.45 6.47 -1.38; Si 0.93 3.47 -1.38; Rh 2.45 9.17 -0.78; Rh 3.32 0.18 -0.78; Rh 7.15 6.17 -0.78; Rh -1.38 3.18 -0.78; Rh 7.72 1.59 -0.78; Rh 3.02 4.59 -0.78; Rh 6.85 10.58 -0.78; Rh -1.67 7.58 -0.78; Rh 4.15 11.64 -0.54; Rh 5.02 2.65 -0.54; Rh 8.85 8.64 -0.54; Rh 0.33 5.65 -0.54; Rh 4.55 7.17 -0.54; Rh -0.15 10.17 -0.54; Rh 9.24 4.18 -0.54; Rh 0.72 1.18 -0.54; Si 9.94 1.96 0.00; Si 5.25 4.96 0.00; Si -4.14 10.95 0.00; Si 0.55 7.96 0.00; Si 1.85 11.34 0.00; Si 2.72 2.35 0.00; Si 6.54 8.35 0.00; Si -1.97 5.35 0.00"}, "layers": [{"copies": 1, "per_nm²": 0.6, "each_further_copy_eV": {"rev-vdW-DF2": -0.29, "r²SCAN+rVV10": -0.37, "optB88-vdW": -0.31, "RPBE": -0.22, "range": "0.15 eV, 50% of their mean size (0.08 eV without RPBE)", "signs": "agree"}, "in_rev-vdW-DF2": {"copies_by_their_bonds": {"H to 1 Si": 1}, "bonds_to_the_slab_Å": {"H–Si": "1.50"}, "mean_bader_charge_e": -0.63, "work_function_eV": 4.92, "largest_move_of_a_slab_atom_Å": 0.26, "the_last_copy's_wavenumbers_cm-1": "520 587 2032", "structure_Å": "H 5.48 4.78 1.73"}}, {"copies": 4, "per_nm²": 2.5, "each_further_copy_eV": {"rev-vdW-DF2": -0.28, "r²SCAN+rVV10": -0.35, "optB88-vdW": -0.28, "RPBE": -0.19, "range": "0.16 eV, 58% of their mean size (0.07 eV without RPBE)", "signs": "agree"}, "mean_of_all_copies_eV": {"rev-vdW-DF2": -0.28, "r²SCAN+rVV10": -0.36, "optB88-vdW": -0.29, "RPBE": -0.2}, "in_rev-vdW-DF2": {"copies_by_their_bonds": {"H to 1 Si": 3, "H to 2 Rh": 1}, "bonds_to_the_slab_Å": {"H–Rh": "1.73 to 1.87", "H–Si": "1.50 to 1.51"}, "to_the_nearest_other_copy_Å": "2.96 to 3.70", "mean_bader_charge_e": -0.5, "work_function_eV": 5.05, "largest_move_of_a_slab_atom_Å": 0.27, "the_last_copy_is_bonded": "H to 1 Si", "the_last_copy's_wavenumbers_cm-1": "525 612 2039", "structure_Å": "H 0.77 7.75 1.74; H -2.14 5.47 1.76; H 8.06 5.28 0.46; H 5.42 4.77 1.72"}}, {"copies": 8, "per_nm²": 5.1, "each_further_copy_eV": {"rev-vdW-DF2": -0.29, "r²SCAN+rVV10": -0.38, "optB88-vdW": -0.3, "RPBE": -0.21, "range": "0.17 eV, 58% of their mean size (0.09 eV without RPBE)", "signs": "agree"}, "mean_of_all_copies_eV": {"rev-vdW-DF2": -0.29, "r²SCAN+rVV10": -0.37, "optB88-vdW": -0.3, "RPBE": -0.2}, "in_rev-vdW-DF2": {"copies_by_their_bonds": {"H to 1 Si": 6, "H to 1 Rh": 2}, "bonds_to_the_slab_Å": {"H–Rh": "1.59", "H–Si": "1.50 to 1.51"}, "to_the_nearest_other_copy_Å": "2.57 to 3.76", "mean_bader_charge_e": -0.49, "work_function_eV": 5.19, "largest_move_of_a_slab_atom_Å": 0.26, "the_last_copy_is_bonded": "H to 1 Si", "the_last_copy's_wavenumbers_cm-1": "512 571 2031", "structure_Å": "H -2.18 5.47 1.73; H 2.80 8.89 0.73; H 7.48 5.89 0.73; H 5.37 4.81 1.72; H 6.36 8.37 1.70; H 0.68 7.80 1.72; H 1.66 11.37 1.69; H -3.93 10.74 1.72"}}, {"copies": 12, "per_nm²": 7.6, "each_further_copy_eV": {"rev-vdW-DF2": -0.36, "r²SCAN+rVV10": -0.46, "optB88-vdW": -0.3, "RPBE": -0.2, "range": "0.26 eV, 79% of their mean size (0.16 eV without RPBE)", "signs": "agree"}, "mean_of_all_copies_eV": {"rev-vdW-DF2": -0.31, "r²SCAN+rVV10": -0.4, "optB88-vdW": -0.3, "RPBE": -0.2}, "in_rev-vdW-DF2": {"copies_by_their_bonds": {"H to 1 Si": 6, "H to 1 Rh": 5, "H to 2 Rh": 1}, "bonds_to_the_slab_Å": {"H–Rh": "1.59 to 1.91", "H–Si": "1.50"}, "to_the_nearest_other_copy_Å": "2.57 to 3.02", "mean_bader_charge_e": -0.36, "work_function_eV": 5.09, "largest_move_of_a_slab_atom_Å": 0.24, "the_last_copy_is_bonded": "H to 1 Rh", "the_last_copy's_wavenumbers_cm-1": "421 466 1949", "structure_Å": "H 1.65 11.35 1.71; H -2.13 5.34 1.71; H 0.65 7.76 1.71; H 10.02 1.78 1.70; H 8.05 5.23 0.45; H 2.80 8.86 0.74; H -1.05 2.86 0.72; H 2.51 2.40 1.72; H 5.34 4.74 1.70; H 7.28 1.78 0.73; H 2.59 4.77 0.74; H -2.09 7.75 0.75"}}, {"copies": 16, "per_nm²": 10.1, "each_further_copy_eV": {"rev-vdW-DF2": -0.35, "r²SCAN+rVV10": -0.45, "optB88-vdW": -0.34, "RPBE": -0.24, "range": "0.21 eV, 61% of their mean size (0.11 eV without RPBE)", "signs": "agree"}, "mean_of_all_copies_eV": {"rev-vdW-DF2": -0.32, "r²SCAN+rVV10": -0.41, "optB88-vdW": -0.31, "RPBE": -0.21}, "in_rev-vdW-DF2": {"copies_by_their_bonds": {"H to 1 Rh": 8, "H to 1 Si": 8}, "bonds_to_the_slab_Å": {"H–Rh": "1.59", "H–Si": "1.50"}, "to_the_nearest_other_copy_Å": "2.61", "mean_bader_charge_e": -0.35, "work_function_eV": 5.14, "largest_move_of_a_slab_atom_Å": 0.22, "the_last_copy_is_bonded": "H to 1 Rh", "the_last_copy's_wavenumbers_cm-1": "443 474 1946", "structure_Å": "H 2.60 4.76 0.73; H 6.43 10.76 0.73; H -4.07 10.76 1.69; H 2.52 2.34 1.69; H 10.01 1.78 1.69; H -1.04 2.87 0.73; H 1.65 11.33 1.69; H -1.91 11.86 0.73; H -2.17 5.34 1.69; H 5.32 4.77 1.69; H 6.35 8.33 1.69; H 0.62 7.77 1.69; H -2.10 7.76 0.73; H 7.48 5.86 0.73; H 2.79 8.86 0.73; H 7.30 1.77 0.73"}}, {"copies": 20, "per_nm²": 12.6, "each_further_copy_eV": {"rev-vdW-DF2": 0.13, "r²SCAN+rVV10": 0.1, "optB88-vdW": 0.19, "RPBE": 0.29, "range": "0.19 eV, 107% of their mean size (0.09 eV without RPBE)", "signs": "agree"}, "mean_of_all_copies_eV": {"rev-vdW-DF2": -0.23, "r²SCAN+rVV10": -0.31, "optB88-vdW": -0.21, "RPBE": -0.11}, "in_rev-vdW-DF2": {"copies_by_their_bonds": {"H to 1 Rh": 12, "H to 1 Si": 8}, "bonds_to_the_slab_Å": {"H–Rh": "1.58 to 1.60", "H–Si": "1.49 to 1.50"}, "to_the_nearest_other_copy_Å": "2.26 to 2.61", "mean_bader_charge_e": -0.3, "work_function_eV": 5.13, "largest_move_of_a_slab_atom_Å": 0.3, "the_last_copy_is_bonded": "H to 1 Si", "the_last_copy's_wavenumbers_cm-1": "585 656 2067", "structure_Å": "H 6.37 10.71 0.76; H 0.68 1.33 0.90; H 6.40 8.27 1.69; H 2.61 2.23 1.71; H -2.14 7.74 0.71; H 4.46 13.63 1.72; H -1.22 2.94 0.79; H 7.34 5.94 0.73; H 0.51 7.82 1.69; H 5.39 4.66 1.71; H 4.46 7.24 0.93; H 1.58 11.26 1.69; H -2.20 5.37 1.71; H 2.71 4.64 0.82; H 0.48 5.64 0.90; H 2.64 8.93 0.75; H 7.26 1.71 0.78; H 9.20 4.29 0.93; H -1.94 11.81 0.71; H -4.03 10.66 1.69"}}, {"copies": 24, "per_nm²": 15.2, "each_further_copy_eV": {"rev-vdW-DF2": 0.12, "r²SCAN+rVV10": 0.09, "optB88-vdW": 0.17, "RPBE": 0.28, "range": "0.19 eV, 115% of their mean size (0.08 eV without RPBE)", "signs": "agree"}, "mean_of_all_copies_eV": {"rev-vdW-DF2": -0.17, "r²SCAN+rVV10": -0.24, "optB88-vdW": -0.14, "RPBE": -0.05}, "in_rev-vdW-DF2": {"copies_by_their_bonds": {"H to 1 Rh": 16, "H to 1 Si": 8}, "bonds_to_the_slab_Å": {"H–Rh": "1.58 to 1.60", "H–Si": "1.49"}, "to_the_nearest_other_copy_Å": "2.28 to 2.45", "mean_bader_charge_e": -0.26, "work_function_eV": 5.16, "largest_move_of_a_slab_atom_Å": 0.33, "the_last_copy_is_bonded": "H to 1 Rh", "the_last_copy's_wavenumbers_cm-1": "415 502 1922", "structure_Å": "H -1.21 2.91 0.78; H -4.12 10.69 1.72; H 3.48 -0.08 0.78; H 6.54 10.61 0.78; H 2.72 4.62 0.78; H 9.96 1.70 1.72; H 4.29 11.56 0.90; H 0.47 5.57 0.90; H 8.99 8.56 0.90; H 5.16 2.57 0.90; H -2.22 5.26 1.72; H 6.30 8.26 1.72; H 9.11 4.27 0.90; H -0.28 10.26 0.90; H 5.27 4.70 1.72; H 7.41 1.62 0.78; H -1.98 7.61 0.78; H 1.61 11.25 1.72; H 4.41 7.26 0.90; H 0.57 7.70 1.72; H 7.30 5.90 0.78; H 2.60 8.90 0.78; H 2.48 2.27 1.72; H 0.59 1.28 0.90"}}, {"copies": 28, "per_nm²": 17.7, "each_further_copy_eV": {"rev-vdW-DF2": 0.06, "r²SCAN+rVV10": 0.01, "optB88-vdW": 0.1, "RPBE": 0.14, "range": "0.13 eV, of values near zero (0.09 eV without RPBE)", "signs": "too near zero to tell"}, "mean_of_all_copies_eV": {"rev-vdW-DF2": -0.14, "r²SCAN+rVV10": -0.21, "optB88-vdW": -0.11, "RPBE": -0.02}, "in_rev-vdW-DF2": {"copies_by_their_bonds": {"H to 1 Rh": 16, "H to 1 Si": 8, "H to 2 Rh": 4}, "bonds_to_the_slab_Å": {"H–Rh": "1.58 to 1.80", "H–Si": "1.49 to 1.50"}, "to_the_nearest_other_copy_Å": "2.08 to 2.43", "mean_bader_charge_e": -0.25, "work_function_eV": 4.93, "largest_move_of_a_slab_atom_Å": 0.43, "the_last_copy_is_bonded": "H to 1 Rh", "the_last_copy's_wavenumbers_cm-1": "457 551 2004", "structure_Å": "H -0.14 10.53 0.94; H 0.73 1.54 0.94; H 9.25 4.53 0.94; H 4.55 7.53 0.94; H -2.07 5.15 1.85; H 6.45 8.15 1.85; H 1.76 11.14 1.85; H 2.63 2.15 1.85; H 12.90 -0.20 0.39; H 8.21 2.79 0.39; H 3.51 5.79 0.39; H -1.19 8.79 0.38; H 9.81 -0.59 0.96; H 5.12 2.41 0.96; H 0.42 5.40 0.96; H -4.27 8.40 0.96; H 0.66 7.68 1.75; H -4.04 10.68 1.75; H 10.05 1.69 1.75; H 5.35 4.69 1.75; H 7.07 1.11 0.82; H 2.37 4.11 0.82; H -2.32 7.10 0.82; H 6.19 10.10 0.82; H 7.37 5.86 0.81; H 2.68 8.86 0.81; H -2.02 11.86 0.81; H -1.15 2.87 0.81"}}, {"copies": 32, "per_nm²": 20.2, "each_further_copy_eV": {"rev-vdW-DF2": 0.33, "r²SCAN+rVV10": 0.28, "optB88-vdW": 0.38, "RPBE": 0.41, "range": "0.13 eV, 37% of their mean size (0.10 eV without RPBE)", "signs": "agree"}, "mean_of_all_copies_eV": {"rev-vdW-DF2": -0.08, "r²SCAN+rVV10": -0.15, "optB88-vdW": -0.05, "RPBE": 0.03}, "in_rev-vdW-DF2": {"copies_by_their_bonds": {"H to 1 Rh": 16, "H to 2 Rh": 8, "H to 1 Si": 8}, "bonds_to_the_slab_Å": {"H–Rh": "1.58 to 1.83", "H–Si": "1.49 to 1.50"}, "to_the_nearest_other_copy_Å": "1.58 to 2.50", "mean_bader_charge_e": -0.23, "work_function_eV": 4.53, "largest_move_of_a_slab_atom_Å": 0.51, "the_last_copy_is_bonded": "H to 1 Rh", "the_last_copy's_wavenumbers_cm-1": "503 579 1811", "structure_Å": "H -0.45 9.95 1.02; H -2.21 11.40 0.85; H 4.29 1.06 0.39; H 1.52 11.39 1.80; H -2.06 7.67 0.82; H -4.21 10.83 1.86; H -3.95 8.77 0.99; H 6.30 1.99 0.44; H 0.31 7.75 1.92; H 2.02 8.57 1.01; H 4.98 2.72 1.12; H 2.51 2.40 1.79; H 0.61 1.46 1.01; H 7.77 1.66 0.92; H 3.34 10.26 0.51; H 7.20 11.94 0.37; H 8.12 7.22 0.51; H 0.72 5.82 0.96; H -2.20 5.38 1.80; H 3.60 8.11 0.52; H 6.24 10.32 0.90; H 4.53 11.74 0.97; H 2.61 4.67 0.79; H 5.09 4.68 1.93; H 8.27 5.06 0.52; H 4.29 6.54 1.07; H 11.80 2.47 0.88; H -0.43 4.17 0.42; H 6.32 8.32 1.88; H 9.99 1.69 1.88; H 6.75 5.60 1.04; H 9.10 3.63 1.08"}}, {"copies": 38, "per_nm²": 24.0, "each_further_copy_eV": {"rev-vdW-DF2": 0.79, "r²SCAN+rVV10": 0.81, "optB88-vdW": 0.82, "RPBE": 0.89, "range": "0.10 eV, 12% of their mean size (0.03 eV without RPBE)", "signs": "agree"}, "mean_of_all_copies_eV": {"rev-vdW-DF2": 0.06, "r²SCAN+rVV10": 0.01, "optB88-vdW": 0.09, "RPBE": 0.17}, "in_rev-vdW-DF2": {"copies_by_their_bonds": {"H to 1 Rh": 16, "H to 2 Rh": 11, "H to 1 Si": 8, "H to 3 Rh": 3}, "bonds_to_the_slab_Å": {"H–Rh": "1.57 to 1.95", "H–Si": "1.50 to 1.51"}, "to_the_nearest_other_copy_Å": "1.58 to 3.34", "copies_under_a_slab_atom": 4, "mean_bader_charge_e": -0.21, "work_function_eV": 4.45, "largest_move_of_a_slab_atom_Å": 0.61, "the_last_copy_is_bonded": "H to 3 Rh", "the_last_copy's_wavenumbers_cm-1": "461 802 1011", "structure_Å": "H 6.81 5.70 1.17; H 8.20 7.36 0.64; H 6.35 8.52 1.93; H 8.40 5.27 0.73; H 4.38 6.69 1.16; H 5.10 4.85 2.03; H -3.89 8.85 1.05; H 3.63 8.14 0.69; H 6.47 10.59 1.08; H 9.25 3.78 1.35; H -2.26 7.43 0.92; H 5.22 3.05 1.16; H -1.92 5.55 2.05; H -4.00 10.78 1.98; H 2.71 4.76 0.87; H 6.44 2.18 0.56; H 3.65 10.31 0.62; H 7.92 1.85 1.11; H 2.21 8.94 1.32; H 7.22 12.15 0.49; H -1.22 9.05 0.44; H 4.66 11.99 1.02; H 10.05 1.77 2.07; H 6.53 10.66 -2.36; H 11.63 2.78 1.19; H 2.81 2.72 2.02; H 0.90 5.90 1.02; H -2.04 11.55 1.04; H 4.34 1.30 0.57; H -0.33 4.40 0.62; H 2.61 8.89 -2.39; H 7.36 1.71 -2.36; H 0.40 7.85 1.95; H 1.67 11.62 1.88; H -0.12 2.31 0.81; H -0.20 10.51 1.15; H 0.92 1.09 1.51; H -2.05 11.93 -2.37"}}], "denser_layers": "The search stopped at our limit of 24 copies a nm². The last rows may lie past any real saturation.", "unevenness": "In rev-vdW-DF2 these counts lie above patches of a thinner and a denser layer: 4 (0.15 eV a cell), 8 (0.28 eV a cell). Either the copies gather into islands, or the cell or the search missed a lower arrangement.", "lower_structures": ["In rev-vdW-DF2, with 32 in the cell, a start in which two copies came within bonding distance ended 0.63 eV a cell lower, so that layer is at best metastable."], "whether_the_methods_agree_on_further_copies": {"margin_eV": 0.05, "on_each_member's_sign": {"agree": 9, "disagree": 0, "too_close_to_tell": 1}, "on_each_pair's_order": {"agree": 35, "disagree": 0, "too_close_to_tell": 10}}, "run_times": ["a search for a fragment's layers with the learned potential PET-MAD (134 atoms): 4,256 s on 16 vCPUs (AMD EPYC).", "anneals by molecular dynamics, and relaxations with a learned potential, and not DFT, 10 runs (97 to 134 atoms): 99 to 160 s each on one shared H100.", "relaxations with a learned potential, and not DFT, 10 runs (97 to 134 atoms): 1 to 3 s each on one shared H100.", "rev-vdW-DF2 relaxation of a slab in our DFT code, 42 runs (96 to 134 atoms): 34 to 477 s each on 16 vCPUs (AMD EPYC).", "rev-vdW-DF2 single point on a slab in our DFT code, with a search for lower electronic states, 12 runs (96 to 134 atoms): 20 to 384 s each on 16 vCPUs (AMD EPYC).", "r²SCAN+rVV10 single point on a slab in our DFT code, with a search for lower electronic states, 11 runs (96 to 134 atoms): 98 to 221 s each on 16 vCPUs (AMD EPYC).", "optB88-vdW single point on a slab in our DFT code, with a search for lower electronic states, 11 runs (96 to 134 atoms): 33 to 59 s each on 16 vCPUs (AMD EPYC).", "RPBE single point on a slab in our DFT code, with a search for lower electronic states, 11 runs (96 to 134 atoms): 19 to 38 s each on 16 vCPUs (AMD EPYC).", "rev-vdW-DF2 force constants of an adsorbate by finite differences in our DFT code, 10 runs (97 to 134 atoms): 112 to 234 s each on 16 vCPUs (AMD EPYC, Intel Xeon)."]}